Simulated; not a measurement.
{"formula": "Ti2Se3", "space_group": "P2_1/m", "property": "relaxed structure and formation energy", "method": {"name": "r²SCAN", "program": "dft", "known_error": "On compounds other than oxides and halides in our tests, it missed measured formation enthalpies by 0.06 eV per atom and volumes by 1.6% on average. Its competing phases and elements may have used any of our builds. Put on one zero, their energies agreed within 0.13 meV per atom in nine of ten, but about one magnetic run in fifty ended in another state."}, "notes": ["A learned potential took the relaxation's first steps, and DFT finished it. No distortion of lower symmetry was looked for, except any that an order of spins or orbitals brings, so the crystal may be unstable against one.", "The hull is built from a list of measured and predicted phases of these elements, in the same method. Most of those were relaxed by a learned potential and then loosely by DFT, which in a few left the potential's cell as it was.", "In our tests the cohesive energies of 22 transition metals missed by 0.4 eV per atom on average, and a compound carries its elements' errors in proportion.", "The states at the Fermi level are averaged over about 0.1 eV.", "A label such as Ti1 counts that element's sites, in the structure's order.", "The formation energy is relative to ω-Ti (lower in r²SCAN than its usual form) and trigonal Se.", "Without a U, r²SCAN can turn an insulating sulfide or selenide with moments into a metal, as r²SCAN did GaV₄S₈ in our tests, though most such metals had no gap in HSE06 either.", "r²SCAN can give a metal moments that are too large, or that the real one lacks, and can choose the wrong order."], "structure": {"cell": {"a": 6.478, "b": 3.613, "c": 9.156, "beta": 103.5}, "sites": [["Ti", "2e", 0.1261, 0.25, 0.1476], ["Ti", "2e", 0.2902, 0.25, 0.5029], ["Se", "2e", 0.523, 0.25, 0.3177], ["Se", "2e", 0.7478, 0.25, 0.0023], ["Se", "2e", 0.966, 0.25, 0.6577]], "relaxed_in": "r²SCAN", "before_relaxation": {"source": "a calculated one from the Open Quantum Materials Database", "space_group": "P2_1/m", "cell": {"a": 6.497, "b": 3.544, "c": 9.116, "beta": 104.15}, "sites": [["Ti", "2e", 0.1289, 0.25, 0.1516], ["Ti", "2e", 0.2848, 0.25, 0.4984], ["Se", "2e", 0.5198, 0.25, 0.3161], ["Se", "2e", 0.7481, 0.25, 0.0065], ["Se", "2e", 0.9753, 0.25, 0.661]]}}, "values": {"formation_energy_eV_per_atom": -1.359, "energy_above_hull_meV_per_atom": 0, "cohesive_energy_eV_per_atom": 4.75, "band_gap_eV": 0.0, "states_at_fermi_level_per_eV_per_atom": 0.4, "unenhanced_sommerfeld_coefficient_mJ_per_K2_per_mol_of_atoms": 0.93, "density_g_per_cm3": 5.3, "volume_Å3_per_atom": 20.84, "magnetic_order": "antiferromagnetic", "kind_of_order_is_decided_in_this_method": true, "net_moment_μB_per_formula_unit": 0.0, "dimensions_of_bonding": 3, "is_polar": false, "nearest_neighbours_Å": {"Ti–Se": 2.5}, "neighbours": {"Ti1": "6 Se at 2.50 to 2.70 Å and 3 Ti (1 at 3.18 and 2 at 3.34 Å) [TiSe₆ octahedron, angles 84 to 96°]", "Ti2": "6 Se at 2.52 to 2.79 Å and 3 Ti (1 at 3.18 and 2 at 3.27 Å) [TiSe₆ octahedron, uneven bonds, angles 80 to 100°]", "Se1": "4 Ti (1 at 2.52, 2 at 2.55 and 1 at 2.68 Å)", "Se2": "3 Ti (1 at 2.50 and 2 at 2.52 Å)", "Se3": "5 Ti (2 at 2.65, 2 at 2.70 and 1 at 2.79 Å)"}, "lowest_mixture_of_other_formulas": [{"formula": "Ti5Se8", "space_group": "C2/m", "share_of_atoms": 0.65, "formation_energy_eV_per_atom": -1.353, "structure_is_by_analogy": true}, {"formula": "Ti3Se4", "space_group": "P6_3/m", "share_of_atoms": 0.35, "formation_energy_eV_per_atom": -1.366, "structure_is_from": "the Materials Project"}], "energy_above_that_mixture_meV_per_atom": -2}, "notes_on_the_results": {"notes": ["Through its 6 Se, Ti1 shares a face with 1 Ti, edges with 4 Ti, and corners with 6 Ti (Ti–Se–Ti 128 to 130°). Through its 6 Se, Ti2 shares a face with 1 Ti, edges with 6 Ti, and corners with 6 Ti (Ti–Se–Ti 128 to 130°).", "Another structure of this formula, one from the Materials Project in space group P-31c, lies 4 meV per atom above the crystal, which counts as a tie, and its volume is about 2% smaller.", "The relaxed crystal is itself among the listed phases, one from OQMD."]}, "run_times": {"relaxation_and_ground_state": ["The learned potential PET-MAD, first guess at the structure, which DFT may not use (10 atoms): 18 s on 4 vCPUs (AMD EPYC).", "r²SCAN single point (10 atoms, 48 k-points, spin-polarised): 3.8 min on 4 vCPUs (AMD EPYC).", "r²SCAN single point, 4 runs (10 atoms, 216 k-points, spin-polarised, light settings): 41 s to 3.9 min each on 16 vCPUs (AMD EPYC), summing to 7.1 min.", "r²SCAN relaxation, 4 runs: from 16 s (10 atoms, 168 k-points, 6 steps) to 60 s (20 atoms, 216 k-points, spin-polarised, 5 steps) on 16 vCPUs (AMD EPYC), summing to 2.2 min.", "r²SCAN single point (10 atoms, 216 k-points, light settings): 14 s on 4 vCPUs (AMD EPYC).", "r²SCAN single point, 28 runs: from 10 s (10 atoms, 216 k-points, spin-polarised, light settings) to 46 s (20 atoms, 216 k-points, spin-polarised) on 16 vCPUs (AMD EPYC), summing to 9.3 min.", "r²SCAN single point with band energies (20 atoms, 216 k-points, bands at 183 k-points, spin-polarised): 83 s on 16 vCPUs (AMD EPYC).", "Together these used 5.6 vCPU-hours."]}}